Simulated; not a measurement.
{"formula": "Pd4Pt7Cu", "space_group": "P-3m1", "property": "relaxed structure and formation energy", "method": {"name": "r²SCAN", "program": "dft", "known_error": "On alloys and other crystals with few anions or none in our tests, it missed measured formation enthalpies by 0.05 eV per atom and volumes by 1.5% on average. Its competing phases and elements may have used any of our builds. Put on one zero, their energies agreed within 0.13 meV per atom in nine of ten, but about one magnetic run in fifty ended in another state."}, "notes": ["A learned potential took the relaxation's first steps, and DFT finished it. No distortion of lower symmetry was looked for, except any that an order of spins or orbitals brings, so the crystal may be unstable against one.", "The values with spin–orbit coupling rest on a further run, with no atom moved and the spins started along c. All the others leave it out.", "The hull is built from a list of measured and predicted phases of these elements, in the same method. Most of those were relaxed by a learned potential and then loosely by DFT, which in a few left the potential's cell as it was.", "In our tests the cohesive energies of 22 transition metals missed by 0.4 eV per atom on average, and a compound carries its elements' errors in proportion.", "The states at the Fermi level are averaged over about 0.1 eV.", "A label such as Pd1 counts that element's sites, in the structure's order.", "The formation energy is relative to fcc Pd (ferromagnetic in r²SCAN, unlike the real metal; the moments lower that metal by about 10 meV per Pd atom), fcc Pt and fcc Cu.", "Our list of phases has no other structure of this formula, so none was compared."], "caution": "Some of these results are doubtful; see the notes after them.", "structure": {"cell": {"a": 2.754, "c": 27.173}, "sites": [["Pd", "2d", "1/3", "2/3", 0.0842], ["Pd", "2d", "1/3", "2/3", 0.3379], ["Pt", "1a", 0, 0, 0], ["Pt", "2c", 0, 0, 0.2537], ["Pt", "2d", "1/3", "2/3", 0.5768], ["Pt", "2d", "1/3", "2/3", 0.8319], ["Cu", "1b", 0, 0, 0.5]], "relaxed_in": "r²SCAN", "before_relaxation": {"source": "a calculated one from the Alexandria database", "space_group": "P-3m1", "cell": {"a": 2.783, "c": 27.453}, "sites": [["Pd", "2d", "1/3", "2/3", 0.0842], ["Pd", "2d", "1/3", "2/3", 0.3375], ["Pt", "1a", 0, 0, 0], ["Pt", "2c", 0, 0, 0.2534], ["Pt", "2d", "1/3", "2/3", 0.5773], ["Pt", "2d", "1/3", "2/3", 0.8319], ["Cu", "1b", 0, 0, 0.5]]}}, "values": {"formation_energy_eV_per_atom": -0.054, "energy_above_hull_meV_per_atom": 22, "cohesive_energy_eV_per_atom": 5.06, "band_gap_eV": 0.0, "states_at_fermi_level_per_eV_per_atom": 1.59, "unenhanced_sommerfeld_coefficient_mJ_per_K2_per_mol_of_atoms": 3.75, "density_g_per_cm3": 17.26, "volume_Å3_per_atom": 14.87, "magnetic_order": "ferromagnetic", "kind_of_order_is_decided_in_this_method": false, "formation_energy_with_spin_orbit_eV_per_atom": -0.057, "band_gap_with_spin_orbit_eV": 0.0, "dimensions_of_bonding": 3, "is_polar": false, "nearest_neighbours_Å": {"Pt–Cu": 2.62, "Pd–Pd": 2.75, "Pt–Pt": 2.75}, "neighbours": {"Pd1 and Pd2": "6 Pd at 2.75 Å and 6 Pt at 2.78 to 2.81 Å [cuboctahedron]", "Pt1": "6 Pt at 2.75 Å and 6 Pd at 2.79 Å [cuboctahedron]", "Pt2 and Pt4": "9 Pt at 2.75 to 2.82 Å and 3 Pd at 2.78 to 2.79 Å [cuboctahedron]", "Pt3": "3 Cu at 2.62 Å, 6 Pt at 2.75 Å and 3 Pd at 2.81 Å [cuboctahedron]", "Cu": "6 Pt at 2.62 Å and 6 Cu at 2.75 Å [cuboctahedron]"}, "lowest_mixture_of_other_formulas": [{"formula": "Pd2Pt5Cu", "space_group": "I4/mmm", "share_of_atoms": 0.667, "formation_energy_eV_per_atom": -0.095, "structure_is_from": "Alexandria"}, {"formula": "PdPt", "space_group": "R-3m", "share_of_atoms": 0.333, "formation_energy_eV_per_atom": -0.04, "structure_is_from": "the Materials Project"}], "energy_above_that_mixture_meV_per_atom": 22}, "notes_on_the_results": {"notes": ["The magnetic order is undecided, since the lowest states are too close to rank with confidence. DFT often gives a metal weak moments that the real one lacks, so this one's may not be real.", "Its states at the Fermi level have no value with spin–orbit coupling, since the ground state and the further runs with it and without it don't all have the same net moment, which may or may not be the coupling's doing.", "The moments vanish in a run with spin–orbit coupling, so the magnetic order that is given may exist only without it."]}, "run_times": {"relaxation_and_ground_state": ["The learned potential PET-MAD, first guess at the structure, which DFT may not use (12 atoms): 12 s on 4 vCPUs (Intel Xeon).", "r²SCAN single point, 11 runs (12 atoms): from 9 s (225 k-points, light settings) to 36 s (225 k-points, spin-polarised, light settings) on 4 vCPUs (AMD EPYC), summing to 4.1 min.", "r²SCAN single point, 6 runs (spin-polarised): from 11 s (12 atoms, 392 k-points, light settings) to 93 s (24 atoms, 196 k-points, light settings) on 16 vCPUs (AMD EPYC), summing to 3.4 min.", "r²SCAN relaxation, 2 runs (12 atoms, 225 k-points, spin-polarised, 4 steps): 13 to 16 s each on 16 vCPUs (AMD EPYC).", "r²SCAN single point with band energies (12 atoms, 648 k-points, bands at 122 k-points, spin-polarised): 37 s on 16 vCPUs (AMD EPYC).", "r²SCAN single point with density of states (12 atoms, 144 k-points, 1,152-point k-mesh for the density of states, spin-polarised): 26 s on 16 vCPUs (AMD EPYC).", "r²SCAN+SOC single point with density of states, 2 runs (12 atoms, 144 k-points, 1,152-point k-mesh for the density of states): 61 to 73 s each on 16 vCPUs (AMD EPYC).", "r²SCAN+SOC single point with density of states (12 atoms, 144 k-points, 1,152-point k-mesh for the density of states): 30 min on 16 vCPUs (AMD EPYC).", "Together these used 10 vCPU-hours."]}}